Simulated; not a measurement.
{"formula": "EuZn2P2", "space_group": "P-3m1", "property": "relaxed structure and ground state", "method": {"name": "LAK", "program": "VASP 6.6.1", "in_general": "The crystal is relaxed with density functional theory in VASP, a plane-wave PAW code, using LAK, a meta-GGA functional, with spin. DFT starts from a learned potential's guess (PET-MAD or PET-OMat) where that lies near the starting structure, and from the starting structure too where the guess goes far. A few collinear magnetic orders are tried wherever a moment survives, and the relaxation keeps the starting symmetry unless such an order lowers it. All this is at 0 K, for perfectly ordered crystals, without zero-point energy, spin–orbit coupling, a Hubbard U or long-range dispersion forces. VASP gives the energies, forces and stresses, and our own optimiser moves the atoms and the cell, with the stress corrected for the finite cutoff."}, "caution": "Some of these results are doubtful; see the notes after them.", "structure": {"cell": {"a": 4.112, "c": 7.003}, "sites": [["Eu", "1a", 0, 0, 0], ["Zn", "2d", "1/3", "2/3", 0.3695], ["P", "2d", "1/3", "2/3", 0.7298]], "relaxed_in": "LAK", "starting_structure": "a calculated one from the Materials Project", "before_relaxation": {"space_group": "P-3m1", "cell": {"a": 4.064, "c": 6.911}, "sites": [["Eu", "1a", 0, 0, 0], ["Zn", "2d", "1/3", "2/3", 0.3659], ["P", "2d", "1/3", "2/3", 0.7298]]}}, "values": {"volume_Å3_per_atom": 20.51, "density_g_per_cm3": 5.58, "formation_energy_eV_per_atom": -0.84, "band_gap_eV": 0.0, "magnetic_order": "ferromagnetic", "net_spin_moment_μB_per_formula_unit": 7.0, "largest_atomic_spin_moment_μB": 6.84}, "notes_on_the_results": {"notes": ["Relaxed EuZn₂P₂: space group P-3m1, 5 atoms in the primitive cell, 20.51 Å³ per atom, 5.58 g/cm³", "Neighbours: Eu has 6 P at 3.04 Å and 6 Zn at 3.51 Å [EuP₆ octahedron, angles 85 to 95°]. Zn has 4 P (3 at 2.47 and 1 at 2.52 Å), 3 Zn at 3.00 Å and 3 Eu at 3.51 Å [ZnP₄ tetrahedron, angles 106 to 112°]. P has 4 Zn (3 at 2.47 and 1 at 2.52 Å) and 3 Eu at 3.04 Å.", "Formation energy: −0.840 eV per atom, from hcp Eu (space group P6_3/mmc, ferromagnetic in LAK; LAK puts this form 55 meV per atom lower than bcc Eu), hcp Zn (space group P6_3/mmc) and black P (space group Cmce; measured enthalpies usually start from red P or else from white P, which lies higher).", "Magnetism: undecided, since the lowest states are too close to rank with confidence. One has opposed spins and no net moment, and the results here are for another, which is ferromagnetic, with a net moment of 7.00 μB per formula unit (μ₀M = 0.796 T). The moments within atomic spheres, whose radii are about 0.4 of each atom's shortest bond and so grow with it, are Eu 6.84, P −0.04 μB.", "This is the lowest state found from seven collinear starts. On the structure relaxed from parallel spins, rougher runs with fewer k-points give the states these energies in meV per Eu, by the share of Eu–Eu pairs that are opposed: parallel, 0; none at 4.11 Å, all at 7.00 Å and none at 7.12 Å, +0.9; 1/3 at 4.11 Å, none at 7.00 Å and 2/3 at 7.12 Å, +11.6; 2/3 at 4.11 Å, none at 7.00 Å and 2/3 at 7.12 Å, +20. With the full k-points, and relaxed only where that promised a gain, the best other state lies 0.6 meV per Eu higher. The list leaves out further states, from +21 up.", "Band gap (LAK): none, as the valence and conduction bands overlap, by at least 0.10 eV. The density of states at the Fermi level, averaged over about 0.1 eV, is 0.08 per eV per atom. Its spin polarisation is 100%, in favour of the majority spin. It is a half-metal: the minority spin has a gap of 1.50 eV, with the Fermi level 1.21 eV above the gap's lower edge. But LAK puts europium's filled 4f states too high, which often closes a gap, and makes what is said of the two spins unreliable. The electrons here nearly fill whole bands, so the real crystal may well be a semiconductor."], "on_the_method": {"caveats": ["The density of states at the Fermi level, averaged over about 0.1 eV, is 0.08 per eV per atom. Its spin polarisation is 100%, in favour of the majority spin. It is a half-metal: the minority spin has a gap of 1.50 eV, with the Fermi level 1.21 eV above the gap's lower edge. But LAK puts europium's filled 4f states too high, which often closes a gap, and makes what is said of the two spins unreliable."]}}, "run_times": {"this_calculation": ["VASP, LAK single point, 3 runs (spin-polarised, light settings): from 4.2 min (5 atoms, 75 k-points) to 43 min (10 atoms, 144 k-points) on 4 vCPUs (AMD EPYC), summing to 52 min.", "VASP, LAK single point, 7 runs (spin-polarised): from 4.8 min (5 atoms, 576 k-points) to 31 min (20 atoms, 72 k-points, light settings) on 16 vCPUs (AMD EPYC), summing to 1.8 h.", "The learned potential PET-OMat, finite-difference Hessian to precondition DFT's relaxation (5 atoms): 12 s on 4 vCPUs (AMD EPYC).", "VASP, LAK relaxation (5 atoms, 243 k-points, spin-polarised, 8 steps): 21 min on 16 vCPUs (AMD EPYC).", "VASP, LAK single point with band energies (5 atoms, 576 k-points, bands at 629 k-points, spin-polarised): 24 min on 16 vCPUs (AMD EPYC).", "Together these used 44 vCPU-hours."]}}